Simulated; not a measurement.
{"material": "amorphous Ge₅₄Si₂₆Ti₂₀ oxide", "family": "optical oxide films and glasses", "design": {"base": "Ge", "second": "Ti", "second_percent": 20, "third": "Si", "third_percent": 26, "fourth": null, "fourth_percent": 0}, "nominal_atomic_percent": {"Ge": 18.0, "O": 66.67, "Si": 8.67, "Ti": 6.67}, "method": "One cell of this glass, which learned potentials quenched from the melt and DFT then relaxed. One cell's values scatter about the glass's. Springs kept the hot anions from pairing. So fast a quench leaves more disorder than a real glass has, and the composition may really crystallise or unmix. VASP then calculated the cells in r²SCAN+rVV10 at one k-point, without spin. A cell counts as relaxed if no force is over 0.15 eV/Å. A learned potential proposes how the ions follow a strain or a field, and directions in which it slides are pinned. That can leave one cell's modulus a fifth too high. The moduli are Voigt's averages, an upper bound. Neighbours are counted within 1.32 times the cation's usual distance to its three nearest anions, and their means are over the cations. The mean bond length averages each kind of bond's median. The formation energy is from the elements' crystals and molecules, whose runs had their own cutoff and k-meshes, with no correction. The electrons' responses are plain r²SCAN's. The spectrum is of independent electrons on a finer mesh, with the empty bands raised by HSE06's shift. Tauc's line is fitted where α is 30,000 to 200,000 per cm, and no gap is given where it ends well below the cells' lowest transitions. The index is at 633 nm, from ε∞ in a finite field, with that spectrum's dispersion.", "check_against_measurements": {"summary": "Against measurements on dense films and bulk glasses of oxides and oxynitrides, this method's mean error, and its root-mean-square error in a change, were: density 1% low and 5% (45 cases); Young's modulus 18% low and 21% (29 cases); index 1% high and 3% (34 cases); dielectric constant κ 3% low and 37% (76 cases); Tauc gap 13% low and 23% (31 cases, and 1 with no value). Over amorphous materials of all sorts, they were 1% high and 2% for 50 bond lengths, and 1% high and 13% for 53 coordination numbers. No formation energy or thermal conductivity was compared.", "properties": {"density": {"bar": "met", "least_change_taken_as_resolved": "12%"}, "Young's modulus": {"bar": "missed, with an error in a change of 21% (23% among films), against a bar of 11% and 64% for predicting no change", "least_change_taken_as_resolved": "26%"}, "refractive index": {"bar": "missed, with an error in a change of 4.1% among films, against a bar of 3.5% and 19% for predicting no change", "least_change_taken_as_resolved": "7%"}, "dielectric constant κ": {"bar": "missed, with an error in a change of 37% (45% among films), against a bar of 15% and 90% for predicting no change", "least_change_taken_as_resolved": "57%"}, "Tauc gap": {"bar": "missed, with an error in a change of 23%, against a bar of 9% and 39% for predicting no change", "least_change_taken_as_resolved": "26%"}, "mean bond length": {"bar": "missed, with an error in a change of 2.7% among films, against a bar of 2% and 22% for predicting no change", "least_change_taken_as_resolved": "4%"}, "mean coordination number": {"bar": "missed, with an error in a change of 13% (15% among films), against a bar of 10% and 69% for predicting no change", "least_change_taken_as_resolved": "17%"}}}, "atoms_in_the_cell": {"Ge": 18, "O": 68, "Si": 9, "Ti": 7}, "density_g_per_cm3": 3.262, "youngs_modulus_gpa": 50.575, "mean_coordination": 4.206, "mean_bond_length_angstrom": 1.741, "formation_energy_ev_per_atom": -2.345, "static_dielectric_constant": 6.246, "refractive_index": 1.687, "tauc_gap_ev": 4.989, "bulk_modulus_gpa": 29.596, "shear_modulus_gpa": 20.81, "electronic_dielectric_constant": 2.773, "hse06_gap_between_levels_at_gamma_ev": 4.243, "failures": [], "structure_from_the_learned_potential": {"cubic_cell_side_angstrom": 11.511, "positions_angstrom": {"Ge": [[7.886, 7.662, 5.645], [3.237, 9.214, 10.353], [7.563, 2.73, 7.622], [1.864, 4.011, 6.6], [4.924, 7.992, 0.955], [5.248, 6.811, 9.683], [2.755, 4.134, 1.04], [2.566, 10.62, 7.38], [11.419, 4.377, 0.448], [1.214, 6.892, 5.911], [10.176, 6.051, 4.146], [9.494, 7.222, 9.882], [3.104, 1.316, 5.507], [0.942, 7.304, 9.125], [8.928, 6.057, 1.132], [4.8, 3.818, 9.796], [7.181, 1.749, 2.429], [5.597, 11.121, 0.75]], "O": [[2.751, 3.021, 5.487], [7.696, 1.774, 9.069], [9.545, 8.857, 9.293], [9.991, 6.477, 2.446], [9.048, 2.886, 6.75], [0.914, 10.352, 7.343], [4.127, 4.919, 1.666], [3.724, 9.64, 6.526], [7.223, 1.447, 4.14], [10.604, 1.759, 3.827], [9.727, 4.396, 4.472], [11.203, 3.361, 1.84], [6.661, 10.872, 8.421], [9.109, 6.077, 8.602], [9.495, 7.364, 5.092], [8.612, 7.273, 11.413], [5.973, 9.402, 0.87], [3.301, 8.302, 0.41], [7.682, 8.913, 6.824], [11.358, 10.658, 2.942], [11.223, 1.281, 6.214], [10.78, 10.016, 0.308], [2.378, 5.657, 6.377], [11.171, 6.852, 10.209], [10.742, 10.424, 5.499], [8.331, 11.165, 10.532], [10.602, 0.919, 1.238], [4.426, 0.513, 1.71], [6.96, 8.041, 4.209], [5.507, 6.657, 11.433], [3.907, 10.748, 11.178], [0.345, 6.241, 4.561], [4.796, 2.335, 8.947], [3.125, 4.015, 10.683], [4.384, 9.301, 3.951], [7.429, 5.447, 1.737], [9.82, 4.929, 0.104], [0.51, 3.779, 10.404], [5.164, 7.241, 2.503], [3.279, 10.567, 8.988], [1.629, 8.768, 9.758], [3.164, 0.78, 7.212], [1.379, 5.21, 0.999], [6.347, 2.119, 6.547], [4.396, 8.27, 9.368], [6.585, 11.077, 5.821], [7.433, 6.173, 6.447], [4.61, 7.346, 5.258], [5.947, 3.902, 11.079], [6.019, 3.015, 2.138], [2.05, 8.221, 5.142], [8.706, 2.52, 2.071], [1.473, 11.258, 1.04], [2.461, 2.507, 1.516], [7.106, 4.304, 8.244], [7.061, 0.275, 1.522], [1.917, 0.315, 4.727], [5.873, 0.481, 10.586], [8.892, 11.258, 7.2], [0.156, 3.94, 6.285], [6.788, 6.916, 8.923], [10.804, 11.426, 9.108], [2.896, 1.439, 10.568], [1.963, 5.915, 9.379], [4.669, 1.107, 4.79], [2.116, 3.526, 8.279], [4.614, 5.334, 8.964], [0.461, 7.395, 7.431]], "Si": [[10.253, 2.124, 2.251], [11.413, 11.025, 1.383], [7.608, 5.84, 8.022], [5.378, 7.966, 3.932], [6.196, 1.057, 5.321], [7.228, 0.328, 9.611], [1.822, 4.338, 9.638], [3.59, 8.661, 5.266], [7.489, 10.503, 7.036]], "Ti": [[2.861, 0.822, 0.838], [4.103, 0.673, 9.594], [0.051, 0.078, 4.506], [5.905, 4.568, 1.262], [10.766, 11.315, 7.188], [9.951, 10.378, 10.222], [10.355, 2.978, 5.528]]}}, "structure_relaxed_by_dft": {"cubic_cell_side_angstrom": 11.494, "positions_angstrom": {"Ge": [[7.874, 7.651, 5.641], [3.233, 9.208, 10.345], [7.547, 2.719, 7.613], [1.868, 4.013, 6.588], [4.917, 7.96, 0.957], [5.244, 6.805, 9.664], [2.747, 4.146, 1.032], [2.563, 10.611, 7.373], [11.39, 4.386, 0.436], [1.205, 6.894, 5.903], [10.166, 6.04, 4.128], [9.475, 7.214, 9.852], [3.103, 1.322, 5.471], [0.935, 7.293, 9.118], [8.9, 6.059, 1.122], [4.796, 3.817, 9.772], [7.174, 1.742, 2.435], [5.591, 11.086, 0.764]], "O": [[2.755, 3.032, 5.463], [7.694, 1.771, 9.064], [9.548, 8.849, 9.243], [9.986, 6.47, 2.427], [9.026, 2.881, 6.726], [0.91, 10.34, 7.329], [4.125, 4.926, 1.663], [3.723, 9.618, 6.537], [7.236, 1.45, 4.15], [10.588, 1.755, 3.824], [9.717, 4.378, 4.439], [11.188, 3.372, 1.838], [6.638, 10.859, 8.422], [9.107, 6.056, 8.573], [9.489, 7.346, 5.093], [8.591, 7.28, 11.384], [5.975, 9.367, 0.886], [3.292, 8.272, 0.408], [7.677, 8.9, 6.827], [11.329, 10.618, 2.941], [11.209, 1.271, 6.213], [10.775, 9.989, 0.299], [2.379, 5.662, 6.367], [11.149, 6.84, 10.21], [10.702, 10.407, 5.491], [8.327, 11.132, 10.522], [10.615, 0.919, 1.241], [4.422, 0.5, 1.738], [6.954, 8.044, 4.206], [5.507, 6.631, 11.413], [3.928, 10.723, 11.178], [0.354, 6.226, 4.546], [4.792, 2.323, 8.928], [3.122, 4.01, 10.665], [4.377, 9.298, 3.946], [7.404, 5.462, 1.75], [9.779, 4.917, 0.094], [0.502, 3.767, 10.383], [5.15, 7.218, 2.512], [3.262, 10.574, 8.989], [1.622, 8.763, 9.747], [3.154, 0.787, 7.174], [1.369, 5.228, 0.98], [6.323, 2.103, 6.548], [4.397, 8.274, 9.352], [6.558, 11.052, 5.814], [7.412, 6.155, 6.431], [4.601, 7.339, 5.259], [5.94, 3.897, 11.064], [6.003, 2.999, 2.139], [2.036, 8.232, 5.137], [8.694, 2.512, 2.054], [1.49, 11.212, 1.045], [2.457, 2.515, 1.525], [7.089, 4.292, 8.239], [7.055, 0.259, 1.538], [1.908, 0.327, 4.685], [5.876, 0.496, 10.595], [8.862, 11.261, 7.193], [0.153, 3.93, 6.285], [6.795, 6.906, 8.916], [10.795, 11.431, 9.097], [2.924, 1.446, 10.588], [1.962, 5.904, 9.36], [4.669, 1.112, 4.754], [2.118, 3.509, 8.262], [4.606, 5.33, 8.929], [0.444, 7.392, 7.422]], "Si": [[10.244, 2.129, 2.243], [11.407, 10.994, 1.382], [7.598, 5.823, 8.005], [5.371, 7.958, 3.93], [6.187, 1.053, 5.311], [7.223, 0.328, 9.612], [1.817, 4.326, 9.619], [3.582, 8.655, 5.26], [7.463, 10.488, 7.034]], "Ti": [[2.863, 0.829, 0.869], [4.118, 0.677, 9.6], [0.042, 0.071, 4.49], [5.896, 4.555, 1.265], [10.741, 11.297, 7.179], [9.949, 10.359, 10.198], [10.338, 2.973, 5.511]]}}, "run_times": ["melt and quench on the learned potential PET-MAD-S 1.6 (with VASP's single points, to correct its pressure), 6 runs (99 to 102 atoms): 3,785 to 10,207 s each on 4 vCPUs (AMD EPYC, Intel Xeon).", "r²SCAN+rVV10 relaxation in VASP, 6 runs (99 to 102 atoms): 848 to 2,842 s each on 16 vCPUs (AMD EPYC, Intel Xeon).", "r²SCAN response to a field in VASP, 4 runs (99 to 102 atoms): 1,240 to 4,559 s each on 16 vCPUs (AMD EPYC, Intel Xeon).", "r²SCAN response to a field in VASP (again, by damped steps, as the Born charges had missed their sum rule), 3 runs (99 to 102 atoms): 1,809 to 4,408 s each on 16 vCPUs (AMD EPYC, Intel Xeon).", "r²SCAN+rVV10 force constants in VASP, 4 runs (99 to 102 atoms): 1,253 to 2,084 s each on 16 vCPUs (AMD EPYC, Intel Xeon).", "r²SCAN+rVV10 elastic constants in VASP, 6 runs (99 to 102 atoms): 1,891 to 3,977 s each on 16 vCPUs (AMD EPYC, Intel Xeon).", "HSE06 levels in VASP, 4 runs (99 to 102 atoms): 318 to 375 s each on 16 vCPUs (AMD EPYC, Intel Xeon).", "r²SCAN optical spectrum in VASP, 4 runs (99 to 102 atoms): 772 to 1,516 s each on 16 vCPUs (AMD EPYC, Intel Xeon)."]}